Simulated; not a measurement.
{"formula": "C6H4N4O3Zn", "space_group": "P2_1/c", "property": "point defect", "of": {"defect": "O vacancy", "site": ["O", "4e", 0.2884, 0.5469, 0.699]}, "method": {"name": "HSE06 supercell at one k-point, with the atoms held where r²SCAN+rVV10 left them after a search in PBEsol, and corrected for its size", "program": "VASP 6.6.1, with our DFT code for the band gap and the permittivities, and pydefect 0.10.1 for the correction", "known_error": "Seven anion vacancies' levels were 0.5 eV from measured ones on average."}, "notes": ["VASP then ran HSE06 on one of the defect's structures and on the perfect cell, with the atoms held. Those are the states that were stable in r²SCAN or might become so, and the hybrid hasn't tested any other charge. The valence-band top is the perfect cell's highest level, moved by r²SCAN's step from its k-point to the true top, and the gap of 4.2 eV is HSE06's by our DFT code.", "Only the nearest neighbours are listed, so longer bonds may be left out.", "The remaining notes are on the crystal's structure and ground state.", "r²SCAN makes azides too stable beside N₂. So an azide can seem stable though the real one would release energy by giving off N₂.", "The gap in r²SCAN+rVV10 is typically 20 to 30% too narrow, by our tests."], "caution": "Some of these results are doubtful; see the notes after them.", "values": {"host_band_gap_eV": 4.22, "stable_charges": [0], "further_charges_may_be_stable": true, "transition_levels": []}, "structure": {"cell": {"a": 8.023, "b": 6.039, "c": 15.501, "beta": 99.05}, "sites": [["Zn", "4e", 0.0827, 0.0982, 0.2287], ["C", "4e", 0.1175, 0.6396, 0.9123], ["C", "4e", 0.1983, 0.7058, 0.5627], ["C", "4e", 0.2103, 0.6235, 0.0042], ["C", "4e", 0.3161, 0.0552, 0.5295], ["C", "4e", 0.397, 0.6174, 0.1684], ["C", "4e", 0.41, 0.0563, 0.6126], ["O", "4e", 0.0068, 0.7109, 0.3964], ["O", "4e", 0.1616, 0.5051, 0.8585], ["O", "4e", 0.2884, 0.5469, 0.699], ["N", "4e", 0.1285, 0.0899, 0.7757], ["N", "4e", 0.2472, 0.0575, 0.8327], ["N", "4e", 0.291, 0.7124, 0.6431], ["N", "4e", 0.3609, 0.022, 0.8852], ["H", "4e", 0.1207, 0.56, 0.5482], ["H", "4e", 0.3265, 0.1884, 0.484], ["H", "4e", 0.4689, 0.63, 0.2333], ["H", "4e", 0.4964, 0.1898, 0.634]], "relaxed_in": "r²SCAN+rVV10", "starting_structure": "a measured one from the Crystallography Open Database"}, "ground_state": {"method": "r²SCAN+rVV10", "program": "our DFT code", "energy_above_hull_meV_per_atom": 365, "magnetic_order": "none"}, "notes_on_the_results": {"notes": ["Charges from +4 to 0 were calculated, in a supercell of 144 atoms whose images lie 10.0 Å apart. There, at one mean-value k-point, away from Γ, VASP relaxed seven defect structures with PBEsol, and then, with r²SCAN+rVV10, the best at each charge that the defect held. A relaxation stops, often at its first step in the second functional, once it is predicted to gain under 4 meV more in the first or 8 meV in the second, and that gain is counted. One that runs out of steps may have up to 50 meV left. The size correction (after Kumagai and Oba) uses a static permittivity of 3.8 to 5.2 by axis. Of three sites it is on the one that is lowest at a charge of +2, by 0.72 and 1.53 eV in PBEsol. Its other charges were started only there, and on another site its levels may differ.", "The defect is neutral at every Fermi level, with no level found in the gap. No positive state was found to be stable in the gap. No negative state was found to be stable in the gap.", "Counting from the valence-band top, the study from r²SCAN+rVV10's energies, in the same gap, has no level in the gap.", "At a charge of 0, one H atom nearby moves 1.0 Å towards the site, and then has 1 C at 1.08 Å, while 3 other H atoms move 0.5 to 0.9 Å.", "No run was made at a negative charge, since the search stops where PBEsol shows no level of the defect's own for more electrons, so such a state isn't ruled out.", "HSE06 often makes so wide a gap too narrow, by a few tenths of an eV or, in the widest, by over 2 eV, so levels may lie further from one edge or both than is given, and one just inside the true gap may be missed."]}, "run_times": {"this_property": ["Our DFT code, r²SCAN single point, 2 runs (72 atoms): 9 s (12 k-points) and 19 s (48 k-points) on 16 vCPUs (AMD EPYC).", "Our DFT code, r²SCAN single point with band energies, 4 runs (72 atoms): from 14 s (32 k-points, bands at 4 k-points) to 33 s (12 k-points, bands at 61 k-points) on 16 vCPUs (AMD EPYC), summing to 99 s.", "Our DFT code, HSE06 single point with band energies (72 atoms, 9 k-points, bands at 5 k-points): 7.0 min on 16 vCPUs (AMD EPYC).", "Our DFT code, r²SCAN DFPT Γ-point phonons, permittivity and Born charges with their ground state (72 atoms, 12 k-points, further k-points of its own for the field's response): 4.0 min on 16 vCPUs (AMD EPYC).", "pydefect, finite-size charge corrections, 6 runs: 2 to 3 s each on 4 vCPUs (AMD EPYC), summing to 16 s.", "Its runs, timed or not, include those on the perfect crystal, and the semilocal search for the defect's structures."]}}